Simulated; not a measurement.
{"formula": "Sr3Pt2Sn2", "space_group": "Pbcm", "property": "Mössbauer parameters", "of": {"nucleus": "119Sn"}, "method": {"name": "r²SCAN", "program": "dft", "known_error": "In our tests its isomer shifts missed 27 measured ones by 0.12 mm/s on average, and its splittings were typically a quarter off, and too large for tin(II)."}, "notes": ["The parameters are for atoms at rest. Velocities are for the γ ray of 23.87 keV. The splitting has the sign of eQVzz, for the excited level's tabulated quadrupole moment Q of −132 mb (Stone, IAEA, INDC(NDS)-0833, 2021). A site's number counts its element's sites in the structure's order.", "The isomer shift is against CaSnO₃ or SnO₂, from the density at the nucleus by a straight line that is fitted to the measured shifts of 27 sites. How well it ranks similar crystals hasn't been tested.", "Spin–orbit coupling is left out, which can move the gradients at and beside Pt and Sn. In our tests it moved some heavy elements' by next to nothing, and Bi's in Bi₂Se₃ by over half.", "Where the asymmetry is near 1, the signs and Vzz's axis say little."], "structure": {"cell": {"a": 6.122, "b": 8.852, "c": 14.246}, "sites": [["Sr", "4d", 0.1458, 0.2506, 0.25], ["Sr", "8e", 0.3534, 0.6072, 0.0987], ["Pt", "8e", 0.1154, 0.5331, 0.588], ["Sn", "4c", 0.1343, 0.25, 0], ["Sn", "4d", 0.3393, 0.9036, 0.25]], "relaxed_in": "r²SCAN", "starting_structure": "a calculated one from the Alexandria database"}, "values": {"sites": {"Sn1": {"isomer_shift_mm_per_s": 1.71, "quadrupole_splitting_mm_per_s": -0.41, "Vzz_1e21_V_per_m2": 4.92, "asymmetry": 0.07, "Vzz_axis": "at 50° to its shortest bond (to Pt)"}, "Sn2": {"isomer_shift_mm_per_s": 1.8, "quadrupole_splitting_mm_per_s": 0.5, "Vzz_1e21_V_per_m2": 5.23, "asymmetry": 0.98}}, "mean_isomer_shift_mm_per_s": 1.75}, "ground_state": {"method": "r²SCAN", "program": "dft", "energy_above_hull_meV_per_atom": 0, "magnetic_order": "none"}, "notes_on_the_results": {"notes": ["At Sn1, a coarser mesh of k-points changes the quadrupole splitting by 0.02 mm/s.", "At Sn2, a coarser mesh of k-points changes the quadrupole splitting by 0.03 mm/s.", "At Sn2 the asymmetry is so near 1 that the quadrupole splitting and Vzz have no sign.", "By Löwdin's projections, Sn1's valence shell holds 1.33 s and 2.98 p electrons, of which the p orbital along the axis of Vzz holds 0.94 electrons, and the two across it 1.02 each on average; Sn2's valence shell holds 1.29 s and 3.16 p electrons, of which the p orbital along the axis of Vzz holds 1.10 electrons, and the two across it 1.03 each on average. These counts move charge from anions to cations, so they compare only between sites with like neighbours, and to about 0.03 electron. In our tests an imbalance of under 0.2 electron followed the gradient poorly. In a few test crystals an s electron was worth about +3.6 mm/s of shift, and a p electron −0.4."]}, "run_times": {"this_property": ["r²SCAN single point with electric field gradients, 2 runs (28 atoms): 35 s (105 k-points) and 52 s (126 k-points) on 16 vCPUs (Intel Xeon).", "r²SCAN single point (28 atoms, 120 k-points): 69 s on 16 vCPUs (Intel Xeon).", "Together these used 42 vCPU-minutes."]}}